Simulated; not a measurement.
{"material": "amorphous SiO₂/largely crystalline HfO₂ with an oxide layer of 50% Tc and 50% Yb", "family": "dipole layers between amorphous silica and largely crystalline hafnia", "design": {"dopant": "Tc", "codopant": "Yb", "share": 50}, "added_cations_1e14_per_cm2": {"Tc": 3.63, "Yb": 3.63}, "method": "Learned potentials made this structure. NEP89 quenched the two films, and PET-MAD relaxed them, and then, with every mass set to 25 u, melted the middle of the stack at 5000 K, held it at 3200 K for 4.5 ps, cooled it to 1400 K in 9 ps and then to 100 K, and relaxed it. r²SCAN in VASP at 420 eV (PAW, Γ point, dipole correction) then relaxed it for up to 12 steps, towards 0.12 eV/Å. Atoms tagged 0 stayed where the potentials put them, and those tagged 2 moved as one body. A threshold shift is the vacuum step of a blank, which is the same stack with a layer of HfO₂, less this stack's. The learned potential is poor for open 4f shells, so it melted Lu in place of Yb, and only the DFT relaxation tells the two apart. There Yb is trivalent, with its 4f electrons held in the core, so their levels are left out of the gap. In trials with Tc alone, no chain of bonds joined the silica to the hafnia in 8 of 11 cells. The shift of such a cell is that of two separate faces with the oxide between them, and not of a bonded gate stack. Our DFT code has no PAW file of Eu, Gd or Yb with 4f in the core, so VASP calculated these cells. The undoped ones are our DFT code's.", "check_against_measurements": "This method missed its check: for six elements, differences between mean shifts were 0.32 V off, where 0.25 was allowed and predicting no change gives 0.44. That supports a large change's direction, and not its size. The other quantities are unchecked. No measured shift was compared for Tc. No measured shift was compared for Yb.", "limits": "There is no silicon channel, gate metal or fixed charge, and the layer was put at the interface by hand. The potentials have no explicit long-range electrostatics. PET-MAD's energies favour large dipoles more than r²SCAN's do, so it probably exaggerates differences between layers. The slab's free faces can set its gap. The melt's height is fixed by an assumed volume for each oxide, which the added thickness mostly repeats.", "note": "This is one small glass. Its step scatters from glass to glass by 0.6 to 1.2 V, depending on the layer, so only the mean of many is a prediction. A state's shares are of its weight inside VASP's PAW spheres, and another division would give other shares.", "zero_of_the_shifts": "The blank only adds HfO₂ to HfO₂, which should shift nothing, yet its vacuum step lies 0.26 ± 0.05 V from that of the stack with no layer, for an unknown cause. So the zero of these shifts is unsure by about that much, and those from the blank were mostly more negative than the measured ones.", "r2SCAN": {"vacuum_step_hafnia_less_silica_eV": -1.584, "slab_gap_eV": 1.426, "highest_filled_state_shares": {"Si": 0.01, "O": 0.93, "Hf": 0.01, "Tc": 0.0, "Yb": 0.06}, "lowest_empty_state_shares": {"Si": 0.01, "O": 0.39, "Hf": 0.0, "Tc": 0.6, "Yb": 0.0}, "threshold_shift_V": -0.194, "largest_force_left_eV_per_angstrom": 0.902, "dopants": {"Tc": {"effective_coordination_number": 3.96, "oxygen_bond_angstrom": 1.722, "share_of_its_oxygens_on_Si": 0.24, "share_of_its_oxygens_on_Hf": 0.18}, "Yb": {"effective_coordination_number": 5.09, "oxygen_bond_angstrom": 2.188, "share_of_its_oxygens_on_Si": 0.33, "share_of_its_oxygens_on_Hf": 0.62}}, "Si_O_Si_bridges": 42, "oxygens_on_one_Si": 13, "O_O_bonds": 0}, "structure_from_the_learned_potentials": {"cell_angstrom": [10.5, 10.5, 31.0], "elements": "Si O O Si O O O O O O O O O O Si O O O O Si O Si O Si O O O Si O O Si O Si Si O O O O O Si O O Si Si Si Si Si O O O O O O Si Si O O O Si Si Si Si O O O O O O Si Si O O O O O Hf O O Hf Hf O O O Hf Hf O Hf O Hf O O Hf O O O O O O O O O O Hf Hf O Hf O Hf Hf Hf O O Hf O O O O O O O O Hf O O O O O O Hf O O Hf O Hf Hf O Hf O Hf Hf Hf O O O O O O O O O O O O Tc O O Yb O O Tc O O Yb Yb O O Tc O O Yb Tc O", "tags": "0110000011001011011111110101001001100110111010111110011011000011000001101222211212122212221112222212212111211111211122111211212112221111222121221111111111111111111111111111", "positions_angstrom": [[5.218, 5.362, 8.033], [1.108, 6.082, 11.574], [8.18, 3.85, 9.336], [4.324, 3.213, 6.144], [1.137, 1.319, 5.96], [6.629, 0.207, 6.163], [0.399, 10.289, 8.114], [4.559, 6.758, 7.474], [2.653, 4.362, 10.052], [3.014, 9.749, 12.518], [2.836, 3.386, 5.503], [2.194, 7.564, 6.69], [0.835, 8.112, 9.935], [7.838, 1.337, 8.28], [1.587, 3.352, 9.366], [9.396, 6.223, 10.095], [4.456, 1.588, 6.273], [9.081, 9.339, 9.844], [6.324, 6.708, 11.562], [5.794, 2.626, 17.576], [5.487, 5.253, 9.598], [4.398, 9.823, 9.46], [3.567, 0.433, 10.292], [4.154, 3.352, 13.113], [0.028, 6.51, 5.542], [9.028, 0.303, 12.1], [10.154, 7.907, 7.695], [0.032, 7.078, 10.922], [5.563, 3.87, 5.268], [4.366, 4.037, 7.567], [3.792, 0.535, 11.895], [4.326, 9.26, 6.322], [7.028, 4.199, 5.97], [9.384, 4.902, 9.145], [9.765, 8.035, 11.993], [3.38, 8.829, 8.686], [7.637, 2.713, 6.178], [5.308, 8.836, 10.371], [7.945, 1.957, 14.62], [1.472, 2.885, 6.239], [3.335, 1.981, 12.537], [7.354, 9.078, 11.984], [5.947, 8.292, 11.769], [0.607, 7.782, 6.372], [2.515, 5.317, 11.379], [0.201, 0.11, 6.493], [8.864, 9.296, 11.478], [3.764, 6.331, 11.233], [2.848, 7.68, 14.208], [4.376, 3.051, 18.22], [5.125, 8.297, 13.149], [1.792, 2.91, 7.83], [9.182, 0.542, 6.182], [5.233, 5.595, 11.152], [8.042, 2.245, 9.606], [9.522, 5.233, 7.592], [9.541, 1.698, 10.05], [1.498, 2.094, 10.398], [10.381, 8.952, 8.928], [7.81, 1.194, 6.678], [5.103, 0.162, 6.715], [3.623, 8.076, 7.261], [0.216, 4.127, 9.563], [5.642, 4.666, 20.102], [5.194, 0.178, 8.322], [0.514, 9.245, 5.658], [6.644, 5.122, 7.265], [0.252, 3.848, 5.766], [9.777, 5.136, 6.004], [3.719, 8.912, 13.726], [0.903, 0.072, 11.981], [8.309, 4.967, 5.282], [5.149, 2.239, 20.941], [5.509, 8.408, 23.907], [5.51, 5.689, 23.722], [2.012, 6.943, 25.304], [2.011, 5.69, 23.722], [8.963, 4.101, 20.309], [9.0, 5.803, 21.542], [5.507, 1.688, 25.296], [7.495, 1.644, 21.493], [3.757, 0.395, 25.66], [3.74, 10.142, 21.954], [7.258, 9.526, 24.193], [0.259, 4.28, 24.21], [2.006, 3.163, 23.914], [5.456, 6.039, 21.58], [7.255, 2.835, 25.73], [9.006, 1.688, 25.298], [9.008, 3.166, 23.917], [7.222, 4.54, 22.139], [3.901, 3.526, 20.104], [5.321, 0.25, 12.199], [7.258, 8.089, 25.726], [2.002, 0.439, 23.709], [9.013, 5.694, 23.729], [9.005, 0.441, 23.71], [2.011, 8.41, 23.906], [10.482, 1.669, 21.271], [0.256, 2.834, 25.732], [5.507, 0.437, 23.708], [3.767, 4.602, 22.032], [3.758, 4.278, 24.203], [1.831, 0.592, 21.556], [5.457, 2.356, 13.781], [4.18, 1.506, 15.224], [3.76, 8.091, 25.725], [2.037, 5.973, 21.654], [1.655, 5.727, 18.202], [0.451, 3.371, 20.143], [0.273, 4.44, 18.455], [5.331, 7.232, 19.873], [5.51, 6.942, 25.305], [1.683, 7.225, 19.593], [5.592, 9.84, 19.971], [6.985, 2.492, 18.63], [7.255, 0.393, 25.665], [3.762, 5.646, 25.677], [3.63, 7.199, 21.74], [3.675, 3.554, 14.73], [2.173, 4.695, 20.018], [3.76, 9.526, 24.189], [0.383, 4.498, 21.961], [2.357, 2.241, 20.575], [7.26, 5.646, 25.683], [4.118, 8.425, 17.778], [9.01, 8.412, 23.915], [0.23, 9.708, 22.093], [7.115, 3.297, 20.464], [5.509, 3.162, 23.911], [0.267, 5.647, 25.686], [2.005, 1.688, 25.297], [1.813, 9.773, 20.106], [5.674, 0.446, 21.577], [8.996, 0.357, 21.603], [7.028, 2.049, 10.786], [0.26, 9.528, 24.191], [0.254, 0.393, 25.666], [9.012, 6.945, 25.311], [0.176, 8.406, 20.372], [7.258, 4.28, 24.208], [9.079, 9.684, 19.986], [3.756, 2.836, 25.726], [0.264, 8.091, 25.725], [4.04, 10.103, 14.813], [5.496, 1.35, 16.634], [10.087, 0.996, 16.03], [2.755, 4.508, 12.769], [7.277, 9.669, 22.072], [7.27, 6.974, 21.658], [1.041, 9.732, 17.467], [4.786, 6.469, 15.974], [3.86, 5.718, 18.304], [7.74, 3.543, 15.269], [9.172, 7.061, 19.913], [6.667, 7.176, 17.773], [7.002, 1.218, 12.641], [9.143, 3.888, 16.092], [0.288, 7.054, 21.875], [4.965, 6.945, 17.625], [10.414, 2.592, 12.709], [0.514, 1.766, 18.536], [3.737, 8.693, 20.144], [7.266, 8.306, 20.004], [5.164, 4.274, 12.12], [7.602, 4.636, 14.008], [0.876, 0.87, 17.086], [2.343, 1.459, 16.288], [6.353, 3.77, 16.454], [2.976, 5.706, 14.764], [0.143, 1.473, 11.491], [1.71, 5.855, 16.309]]}, "structure_after_r2SCAN": {"cell_angstrom": [10.5, 10.5, 31.0], "elements": "Si O O Si O O O O O O O O O O Si O O O O Si O Si O Si O O O Si O O Si O Si Si O O O O O Si O O Si Si Si Si Si O O O O O O Si Si O O O Si Si Si Si O O O O O O Si Si O O O O O Hf O O Hf Hf O O O Hf Hf O Hf O Hf O O Hf O O O O O O O O O O Hf Hf O Hf O Hf Hf Hf O O Hf O O O O O O O O Hf O O O O O O Hf O O Hf O Hf Hf O Hf O Hf Hf Hf O O O O O O O O O O O O Tc O O Yb O O Tc O O Yb Yb O O Tc O O Yb Tc O", "tags": "0110000011001011011111110101001001100110111010111110011011000011000001101222211212122212221112222212212111211111211122111211212112221111222121221111111111111111111111111111", "positions_angstrom": [[5.218, 5.362, 8.033], [1.165, 6.061, 11.619], [8.198, 3.82, 9.326], [4.324, 3.213, 6.144], [1.137, 1.319, 5.96], [6.629, 0.207, 6.163], [0.399, 10.289, 8.114], [4.559, 6.758, 7.474], [2.681, 4.351, 10.139], [3.039, 10.059, 12.883], [2.836, 3.386, 5.503], [2.194, 7.564, 6.69], [0.826, 8.023, 9.884], [7.838, 1.337, 8.28], [1.649, 3.374, 9.366], [9.418, 6.154, 10.131], [4.456, 1.588, 6.273], [9.088, 9.312, 9.857], [6.39, 6.791, 11.532], [6.69, 2.408, 17.676], [5.501, 5.26, 9.601], [4.404, 9.814, 9.463], [3.564, 0.33, 10.392], [4.343, 3.401, 13.141], [0.028, 6.51, 5.542], [9.218, 0.22, 12.132], [10.154, 7.907, 7.695], [0.073, 7.011, 10.921], [5.563, 3.87, 5.268], [4.366, 4.037, 7.567], [3.889, 0.615, 11.965], [4.326, 9.26, 6.322], [7.028, 4.199, 5.97], [9.409, 4.868, 9.14], [9.797, 7.967, 11.992], [3.38, 8.829, 8.686], [7.637, 2.713, 6.178], [5.392, 8.843, 10.306], [8.32, 2.465, 14.315], [1.472, 2.885, 6.239], [3.544, 2.16, 12.361], [7.407, 9.132, 12.014], [5.985, 8.372, 11.747], [0.607, 7.782, 6.372], [2.594, 5.323, 11.47], [0.201, 0.11, 6.493], [8.927, 9.245, 11.496], [3.822, 6.357, 11.243], [3.117, 7.874, 14.558], [5.275, 2.621, 18.435], [5.109, 8.352, 13.092], [1.792, 2.91, 7.83], [9.182, 0.542, 6.182], [5.311, 5.657, 11.157], [8.077, 2.222, 9.612], [9.522, 5.233, 7.592], [9.594, 1.732, 10.082], [1.594, 2.028, 10.272], [10.381, 8.952, 8.928], [7.81, 1.194, 6.678], [5.103, 0.162, 6.715], [3.623, 8.076, 7.261], [0.25, 4.098, 9.552], [6.648, 4.005, 20.349], [5.194, 0.178, 8.322], [0.514, 9.245, 5.658], [6.644, 5.122, 7.265], [0.252, 3.848, 5.766], [9.777, 5.136, 6.004], [3.894, 9.101, 13.91], [1.037, -0.286, 11.298], [8.309, 4.967, 5.282], [6.247, 1.553, 21.146], [6.583, 7.676, 24.136], [6.584, 4.957, 23.951], [3.086, 6.212, 25.533], [3.085, 4.958, 23.951], [10.033, 3.42, 20.502], [10.049, 5.09, 21.783], [6.581, 0.956, 25.525], [8.6, 0.918, 21.468], [4.831, -0.337, 25.889], [4.819, 9.469, 22.162], [8.332, 8.794, 24.422], [1.333, 3.549, 24.439], [3.08, 2.432, 24.143], [6.514, 5.366, 21.804], [8.329, 2.104, 25.959], [10.08, 0.956, 25.527], [10.082, 2.435, 24.146], [8.304, 3.807, 22.34], [4.932, 2.82, 20.414], [5.423, 0.229, 12.148], [8.332, 7.358, 25.955], [3.076, -0.292, 23.938], [10.087, 4.963, 23.957], [10.079, -0.29, 23.938], [3.085, 7.678, 24.135], [11.575, 0.998, 21.602], [1.33, 2.103, 25.96], [6.581, -0.294, 23.937], [4.829, 3.882, 22.285], [4.832, 3.546, 24.432], [2.888, -0.12, 21.788], [5.65, 2.303, 13.732], [4.733, 1.604, 15.409], [4.834, 7.36, 25.954], [3.085, 5.279, 21.904], [2.723, 5.065, 18.429], [1.512, 2.684, 20.39], [1.439, 3.665, 18.632], [6.412, 6.587, 20.107], [6.584, 6.21, 25.534], [2.72, 6.501, 19.862], [6.69, 9.17, 20.214], [7.906, 2.117, 18.676], [8.329, -0.338, 25.894], [4.836, 4.915, 25.906], [4.687, 6.484, 21.986], [4.057, 3.612, 14.798], [3.248, 4.025, 20.282], [4.834, 8.795, 24.418], [1.437, 3.809, 22.204], [3.398, 1.514, 20.765], [8.334, 4.915, 25.912], [5.077, 7.969, 18.091], [10.084, 7.681, 24.144], [1.302, 9.002, 22.332], [8.16, 2.647, 20.6], [6.583, 2.431, 24.14], [1.341, 4.916, 25.915], [3.079, 0.956, 25.526], [2.849, 9.058, 20.334], [6.772, -0.231, 21.805], [10.08, -0.322, 21.835], [7.109, 1.984, 10.823], [1.334, 8.797, 24.42], [1.328, -0.338, 25.895], [10.086, 6.213, 25.54], [1.226, 7.692, 20.646], [8.332, 3.549, 24.437], [10.163, 8.984, 20.238], [4.83, 2.104, 25.955], [1.338, 7.359, 25.953], [4.498, 10.234, 14.947], [6.335, 1.35, 16.493], [10.717, 0.994, 16.341], [2.933, 4.603, 12.894], [8.359, 9.007, 22.319], [8.323, 6.279, 21.917], [1.849, 9.533, 17.212], [5.503, 6.336, 15.966], [4.905, 5.195, 18.325], [8.274, 3.903, 15.262], [10.219, 6.353, 20.174], [7.554, 6.576, 17.834], [7.15, 1.163, 12.653], [9.825, 4.306, 15.76], [1.334, 6.35, 22.142], [5.849, 6.508, 17.649], [10.969, 2.056, 12.76], [1.209, 1.086, 18.926], [4.825, 8.015, 20.404], [8.323, 7.616, 20.252], [5.334, 4.377, 12.181], [7.68, 5.155, 14.321], [1.563, 0.683, 17.262], [2.967, 1.546, 16.586], [7.17, 3.75, 16.714], [3.455, 5.846, 14.865], [0.326, 1.23, 11.307], [2.542, 5.602, 16.628]]}, "run_times": ["melt and quench of 2 cells with the learned potential PET-MAD, 64 runs (172 atoms): 3,918 to 6,129 s each on 4 vCPUs (AMD EPYC).", "r²SCAN relaxation in VASP, 125 runs (172 atoms): 1,512 to 23,569 s each on 16 vCPUs (AMD EPYC, Intel Xeon).", "HSE06 single point in VASP, 4 runs (172 atoms): 1,584 to 2,868 s each on 16 vCPUs (AMD EPYC).", "r²SCAN relaxation in VASP, with no result as it passed its time limit, 2 runs: 24,004 s each on 16 vCPUs (AMD EPYC)."]}